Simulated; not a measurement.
{"reaction": "Li(OEt) → Li + OEt", "what": "Loss of OEt from ethoxolithium as a radical, in the gas", "ligands": {"OEt": "ethoxo"}, "about": "Each species is calculated as one uncharged molecule in vacuum, in its lowest form found, whatever its form in a real solid, liquid or vapour. Molecules are chosen to fill series, and some have never been made.", "series": ["Loss of OEt from M(OEt) as a radical, in the gas", "Loss of X from LiX as a radical, in the gas"], "method": {"program": "The DFT code, in Gaussian basis sets, with all electrons and scalar relativity (X2C).", "structures": "Shapes, conformers and spins were searched with the learned potential OrbMol-v2. The lowest few of each spin were then relaxed in PBE0-D3(BJ), which also gave the harmonic vibrations. That used x2c-TZVPPall on C and H, and the energies' basis on other atoms.", "energies": "Single points on those structures, each with a search for lower electronic states, in x2c-TZVPPall (quadruple zeta from K on) with added diffuse functions, and with no counterpoise correction. Open shells are unrestricted, and so is a singlet where that lowers it. Each species has the spin that is lowest in ωB97M-V, which is the main method. ωB97M(2) is a double hybrid.", "CCSD(T)": "On restricted Hartree–Fock orbitals, in x2c-TZVPPall, plus MP2's change on going to x2c-QZVPPall with added diffuse functions. Hf to Hg instead have cc-pwCVTZ-PP and cc-pwCVQZ-PP, with core potentials. The valence is correlated, with any shells just under it, and the rest is frozen. It isn't extrapolated to a complete basis.", "thermal_terms": "An ideal gas at 1 bar, of rigid rotors with PBE0-D3(BJ)'s unscaled harmonic vibrations. The entropy of modes under about 100 cm⁻¹ is damped by Grimme's formula. Only one conformer counts, so entropies and free energies of floppy molecules are rough. All the methods share these terms, and the spin–orbit shift.", "charges_and_bond_orders": "Intrinsic charges and spin populations come from the DFT code's own form of intrinsic atomic orbitals, and bond orders are Wiberg–Mayer indices in similar orbitals.", "spin_orbit_coupling": "Only degenerate radicals' first-order lowering is counted, from their PBE0 orbitals, or for a free atom from the DFT code's built-in PBE atom."}, "check_against_measurements": "This reaction counts as unchecked, as the check had too few cases like it. On 36 measured main-group bond enthalpies (nearly all to H, halogens or alkyls, and none of them to Ga or In), ωB97M-V is off by a mean of 10 kJ/mol (3.1%), and passes the marks that were set beforehand.", "check_of_the_search": "Of 139 random reactions that were searched again, with 2.5 times the effort and other random starts, 0 of 263 species and 2 of 32 saddles came out over 4 kJ/mol lower. The largest fall in a barrier was 41 kJ/mol (13%). The reaction enthalpies moved by a mean of 0.1 kJ/mol (0.04%). That leaves out 1 whose repeat hadn't ended.", "products_less_reactants": {"enthalpy_at_298_K_kJ_per_mol": {"ωB97M-V": 373.4, "PBE0-D3(BJ)": 345.6, "r²SCAN-D4": 347.8, "ωB97M(2)": 370.0, "CCSD(T)": 380.7}, "agreement": "The 5 values agree on its sign. They span 35 kJ/mol, or 9% of ωB97M-V's.", "its_parts_kJ_per_mol": {"ωB97M-V electronic energy": 383.4, "spin–orbit shift": 0.0, "PBE0-D3(BJ) zero-point energy": -14.4, "heating to 298 K": 4.4}, "PBE0-D3(BJ)_entropy_at_298_K_J_per_mol_K": 125, "ωB97M-V_Gibbs_energy_at_1_bar_kJ_per_mol": {"298 K": 336, "500 K": 310, "700 K": 284}, "D3(BJ)_dispersion's_part_of_PBE0's_value_kJ_per_mol": 2.9}, "the_broken_bond_in_PBE0-D3(BJ)": {"ligand": "OEt", "distances_Å": {"Li–O": 1.583}, "bond_order": 0.26, "relaxed_force_constant_N_per_m": 260, "ligand's_intrinsic_charge_e": -0.93, "ligand's_Bader_charge_e": -0.91, "electronic_energy_to_part_the_unrelaxed_fragments_kJ_per_mol": 360, "their_relaxation_afterwards_kJ_per_mol": {"the rest": 0, "the ligand": -6}}, "ceilings_on_the_rate": {"method": "A rough ceiling, as no path was searched: the equilibrium constant, times the rate at which the two products would rejoin if every collision of hard spheres 5 Å across did so, and at most kT/h. A barrier to rejoining, a change of spin or the need to line up makes the real rate lower, perhaps by powers of ten. It's the forward rate alone, in the high-pressure limit, so a small molecule at a reactor's pressure can be far slower, and a surface far faster. The rates aren't checked against measurements, and an error of 10 kJ/mol changes one 8-fold at 300 °C. The methods share their entropies, whose error can be tenfold too, and isn't in the spread.", "200 °C": {"log10_of_the_rate_per_s": {"ωB97M-V": -24.4, "PBE0-D3(BJ)": -21.4, "r²SCAN-D4": -21.6, "ωB97M(2)": -24.1, "CCSD(T)": -25.2}, "spread_across_methods_in_powers_of_ten": 3.9, "in_ωB97M-V": {"set_by": "the products' parting", "ΔH_kJ_per_mol": 375, "log10_of_the_prefactor_of_exp(−ΔH/RT)_per_s": 16.9}}, "300 °C": {"log10_of_the_rate_per_s": {"ωB97M-V": -17.2, "PBE0-D3(BJ)": -14.7, "r²SCAN-D4": -14.9, "ωB97M(2)": -16.9, "CCSD(T)": -17.9}, "spread_across_methods_in_powers_of_ten": 3.2, "in_ωB97M-V": {"set_by": "the products' parting", "ΔH_kJ_per_mol": 375, "log10_of_the_prefactor_of_exp(−ΔH/RT)_per_s": 17.0}}, "400 °C": {"log10_of_the_rate_per_s": {"ωB97M-V": -12.2, "PBE0-D3(BJ)": -10.0, "r²SCAN-D4": -10.2, "ωB97M(2)": -11.9, "CCSD(T)": -12.8}, "spread_across_methods_in_powers_of_ten": 2.7, "in_ωB97M-V": {"set_by": "the products' parting", "ΔH_kJ_per_mol": 376, "log10_of_the_prefactor_of_exp(−ΔH/RT)_per_s": 16.9}}}, "species": [{"species": "Li(OEt)", "name": "ethoxolithium", "formula": "C2H5LiO", "spin": "singlet", "starts_relaxed": {"by the learned potential": 24, "by DFT, until clearly higher": 1}, "in_PBE0-D3(BJ)": {"bonds_to_the_centre": [{"ligand": "OEt", "count": 1, "distances_Å": {"Li–O": 1.583}, "bond_order": 0.26, "relaxed_force_constant_N_per_m": 260, "ligand's_intrinsic_charge_e": -0.93}], "centre's_charge_e": {"intrinsic": 0.93, "Bader": 0.91}, "dipole_moment_D": 5.37, "highest_filled_level_eV": -5.7, "orbital_gap_eV": 4.68, "zero_point_energy_kJ_per_mol": 183.5, "entropy_at_298_K_J_per_mol_K": 293, "strongest_harmonic_infrared_bands_[cm⁻¹,km/mol]": [[128, 79], [157, 78], [1286, 376], [2909, 252], [3103, 106]], "atoms_Å": "Li 0.000 0.000 0.000; C 0.155 -3.770 0.175; C 1.210 -2.688 -0.013; O 0.678 -1.430 -0.013; H 0.600 -4.770 0.174; H -0.584 -3.721 -0.629; H -0.368 -3.627 1.124; H 1.965 -2.805 0.787; H 1.749 -2.897 -0.956"}}, {"species": "Li", "name": "lithium atom", "formula": "Li", "spin": "doublet", "⟨S²⟩_in_ωB97M-V": 0.75, "in_PBE0-D3(BJ)": {"centre's_intrinsic_spin_population": 1.0, "dipole_moment_D": 0.0, "highest_filled_level_eV": -3.81, "orbital_gap_eV": 3.04, "zero_point_energy_kJ_per_mol": 0.0, "entropy_at_298_K_J_per_mol_K": 139, "atoms_Å": "Li 0.000 0.000 0.000"}}, {"species": "OEt", "name": "ethoxyl radical", "formula": "C2H5O", "smiles": "CC[O]", "spin": "doublet", "⟨S²⟩_in_ωB97M-V": 0.754}], "run_times": ["search over shapes, conformers and spins, with the learned potential OrbMol-v2, 2 runs (8 to 9 atoms): 22 to 30 s each on 4 vCPUs (AMD EPYC).", "PBE0-D3(BJ) relaxations and vibrations, in the DFT code, 3 runs (1 to 9 atoms): 8 to 49 s each on 4 vCPUs (AMD EPYC).", "single points in four functionals, with PBE0's charges and bond orders, in the DFT code, 3 runs (1 to 9 atoms): 13 to 43 s each on 4 vCPUs (AMD EPYC).", "CCSD(T) in a triple-zeta basis, and MP2 in a quadruple-zeta one, in the DFT code, 2 runs (8 to 9 atoms): 18 to 27 s each on 8 vCPUs (AMD EPYC).", "CCSD(T) in a triple-zeta basis, and MP2 in a quadruple-zeta one, in the DFT code (1 atoms): 5 s on 4 vCPUs (AMD EPYC).", "PBE0-D3(BJ) single points of the two unrelaxed fragments, in the DFT code (8 atoms): 9 s on 4 vCPUs (AMD EPYC)."]}